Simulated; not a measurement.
{"formula": "CsRbHg2F8", "space_group": "I-4", "property": "orbital make-up of the electronic states", "method": {"name": "r²SCAN, with Löwdin's projections of the states", "program": "our DFT code", "known_error": "In our tests on 61 crystals, our DFT code and VASP agreed within 0.05 eV on a centre and 1 point on a share nine times in ten, but another choice of orbitals often changes a share by 10 to 60% of itself, and typically moves a centre by 0.1 eV, or by 0.3 for an early metal's d and 0.7 for a metal's p."}, "notes": ["Our DFT code projects the states on free atoms' orbitals, made orthogonal by Löwdin's method, and our own script averages over energy, so counts and shares are approximate.", "A shell's centre is the mean energy of the middle 80% of its filled states, over all its element's atoms, and its marks are the means around their 10% and 90% points. Its count includes its share of the bonds, so a formally empty shell has one too.", "What a shell has below the lowest energy that is counted, as in the 2s bands of N, O and F, is left out, so its count can be short.", "The shares of the highest filled and the lowest empty state are means over any states that are degenerate with them. Those within 0.3 eV can differ, since a flatter band nearby can outweigh that state.", "The rest of the states lies in shells that aren't named, such as most elements' outer s, or in no orbital, as between the atoms. Most metals' empty p shells aren't projected on, so their neighbours' counts and shares take in part of that weight.", "The empty d shell of Cs isn't projected on, so the other atoms' shares take in part of that weight.", "These states are calculated without spin–orbit coupling, which would split Cs 5p, Hg 5d and Rb 4p.", "The remaining notes are on the crystal's structure and ground state.", "r²SCAN can choose the wrong magnetic order, or give one to a crystal that really has none."], "structure": {"cell": {"a": 6.507, "c": 10.178}, "sites": [["Cs", "2a", 0, 0, 0], ["Rb", "2c", 0, 0.5, 0.25], ["Hg", "2b", 0, 0, 0.5], ["Hg", "2d", 0, 0.5, 0.75], ["F", "8g", 0.0616, 0.3088, 0.5002], ["F", "8g", 0.1127, 0.7952, 0.747]], "relaxed_in": "r²SCAN", "starting_structure": "a calculated one from the Alexandria database"}, "values": {"filled_shells": {"Cs 5p": {"electrons_per_atom": 6.0, "centre_eV": -5.31, "lower_mark_eV": -5.9, "upper_mark_eV": -4.2}, "Rb 4p": {"electrons_per_atom": 6.0, "centre_eV": -7.86, "lower_mark_eV": -7.9, "upper_mark_eV": -7.4}, "Hg 5d": {"electrons_per_atom": 9.5, "centre_eV": -5.39, "lower_mark_eV": -6.5, "upper_mark_eV": -2.2}, "F 2p": {"electrons_per_atom": 5.6, "centre_eV": -2.38, "lower_mark_eV": -5.1, "upper_mark_eV": -1.4}}, "shares_within_0.3_eV_of_the_valence_band_top_percent": {"F 2p": 67, "Hg 5d": 31, "the rest": 2}, "shares_within_0.3_eV_of_the_conduction_band_bottom_percent": {"F 2p": 65, "Hg 5d": 33, "the rest": 2}, "shares_of_the_highest_filled_state_percent": {"F 2p": 67, "Hg 5d": 31, "the rest": 2}, "shares_of_the_lowest_empty_state_percent": {"F 2p": 64, "Hg 5d": 34, "the rest": 2}}, "ground_state": {"method": "r²SCAN", "program": "our DFT code", "energy_above_hull_meV_per_atom": 8, "magnetic_order": "antiferromagnetic"}, "notes_on_the_results": {"notes": ["Energies are from the valence-band top, and states are counted down to −12 eV, or −17 for Cs 5p, Rb 4p and Hg 5d. A shell may have gaps between its marks, so its centre is a mean and needn't be a level. Weight in a distant band can pull a mark far out, and the centre too.", "The highest energy at which Cs 5p holds most of the states is −5.16 eV, with no empty range between that and the next filled states. The highest energy at which Rb 4p holds most of the states is −7.81 eV, and the next band begins 0.60 eV above that.", "The remaining notes are on the crystal's structure and ground state.", "At its size, the gap in r²SCAN is typically 20 to 40% too narrow, by our tests, and can be under half the real one."]}, "run_times": {"this_property": ["Our DFT code, r²SCAN single point with density of states (24 atoms, 100 k-points, 384-point k-mesh for the density of states, spin-polarised): 5.5 min on 16 vCPUs (Intel Xeon)."]}}